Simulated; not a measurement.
{"formula": "K2CeSi6O15", "space_group": "C2/c", "property": "spin–orbit splittings at the band edges", "method": {"name": "r²SCAN with spin–orbit coupling", "program": "dft", "known_error": "In our tests on 11 semiconductors with no atom heavier than tellurium, r²SCAN's split-off energies were typically 5% under the measured ones (in Carrier and Wei, arXiv:cond-mat/0403409), while its gaps are usually too narrow, and its spin splittings have had only one test against measurement (Sakano et al., arXiv:1205.3005)."}, "notes": ["The bands, and so the gap, were made self-consistent with spin–orbit coupling, with no atom moved.", "The crystal has an inversion, which with time reversal keeps every level twofold, so no band's spins are split.", "Coordinates of k are in the reciprocal axes of the conventional cell.", "The remaining notes are on the crystal's structure and ground state.", "The gap in r²SCAN is typically 20 to 30% too narrow, by our tests."], "structure": {"cell": {"a": 17.609, "b": 8.726, "c": 11.868, "beta": 132.15}, "sites": [["K", "8f", 0.0771, 0.1749, -0.0013], ["Ce", "4e", 0, 0.166, 0.25], ["Si", "8f", 0.0958, 0.4673, 0.7732], ["Si", "8f", 0.1651, 0.2618, 0.6444], ["Si", "8f", 0.225, 0.0307, 0.8777], ["O", "4e", 0, 0.6067, 0.25], ["O", "8f", 0.0809, 0.3527, 0.2426], ["O", "8f", 0.0916, 0.149, 0.5027], ["O", "8f", 0.0952, 0.3727, 0.6548], ["O", "8f", 0.1064, 0.021, 0.7929], ["O", "8f", 0.202, 0.4245, 0.9436], ["O", "8f", 0.2364, 0.3695, 0.6372], ["O", "8f", 0.2443, 0.1648, 0.8027]], "relaxed_in": "r²SCAN", "starting_structure": "a measured one from the Crystallography Open Database"}, "values": {"r²SCAN_gap_without_the_coupling_eV": 2.63, "r²SCAN_gap_with_the_coupling_eV": 2.56, "valence_top_at": "near k = (0.79, 0.04, −0.58)", "conduction_bottom_at": "Γ", "valence_spin_splitting_meV": 0, "valence_spin_splitting_coefficient_α_eV_Å": 0, "conduction_spin_splitting_meV": 0, "conduction_spin_splitting_coefficient_α_eV_Å": 0}, "ground_state": {"method": "r²SCAN", "program": "dft", "energy_above_hull_meV_per_atom": 0, "magnetic_order": "none"}, "notes_on_the_results": {"notes": ["Without the coupling, neither edge is a threefold level that lies clear of the other bands, so no split-off energy is given."]}, "run_times": {"this_property": ["r²SCAN+SOC single point with band energies (48 atoms, 18 k-points, with a search for the band edges over many further k-points): 37 s on 16 vCPUs (AMD EPYC)."]}}